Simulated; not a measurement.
{"material": "amorphous Si₀.₉Hf₀.₁O₂ on 4H-SiC", "family": "amorphous insulators on GaN and silicon carbide", "design": {"channel": "4H-SiC", "host": "Si", "guest": "Hf", "share": 0.1, "nitrogen": 0}, "what": "one cell of amorphous Si₀.₉Hf₀.₁O₂", "formula": "Hf4O76Si34", "method": "Quenched from the melt with the learned potential PET-MAD, which also gave the vibrations, and relaxed with its cell in r²SCAN (our DFT code). The gap with vibrations is from one snapshot, so its difference from the gap at rest is noisy. A gap is at Γ. It passes over one filled level for every 20 anions, and up to as many empty ones that are spread over fewer than ten atoms. The optical permittivity is from r²SCAN in VASP.", "check_against_measurements": {"summary": "Barriers for holes were compared with 18 photoemission values from three groups, mostly of simple oxides on GaN. A change of insulator within one group's values was 0.63 eV off, against 1.03 eV for predicting no change, but among the metal oxides alone it was hardly better than predicting no change. Barriers for electrons failed the same check (1.6 eV off, no better than no change), and oxynitrides, the interface's own dipole and the other properties are unchecked.", "properties": {"barrier for holes": {"bar": "missed, with an error in a change of 0.63 eV, where 0.5 was allowed and predicting no change gives 1.03", "least_change_taken_as_resolved": "0.65 eV"}}, "failed": {"barrier for electrons": "an error in a change of 1.63 eV, against a bar of 0.50 and 1.60 for predicting no change"}}, "known_limit": "Against 12 measured cases on GaN and SiC, ten of this method's conduction edges were within about 0.8 eV, as often high as low. MgO's was about 3 eV too low, and that of an oxide of Al and Ti 1.5 eV too high. So a change in the barrier for electrons between insulators was no better than predicting none.", "caveats": ["By our own rule, a cell is partly crystallised if its cations' strongest Bragg peak is over half a perfect crystal's. Glassy ones have 0.15 to 0.4 of it, and some lie between.", "The hybrid's gaps of these glasses can miss those of real films by about 2 eV either way. Silica's is 9.9 eV against a measured 8.9 (Afanas'ev and Stesmans, 2000), and MgO's barriers on GaN are 2.3 eV for holes and 0.1 for electrons, against a measured 1.2 and 2.8 (Supardan and colleagues, 2019)."], "quench_ps": 13.8, "partly_crystallised": false, "density_g_cm3": 2.808, "optical_permittivity_zz": 2.258, "gap_ev": {"r2scan": 5.839, "hse06": 6.954, "dielectric_dependent_pbe0": 9.696, "dielectric_dependent_pbe0_with_vibrations": 9.362}, "cations": {"Hf": {"anions_around": 4.75, "median_bond_angstrom": 1.959}, "Si": {"anions_around": 4.0, "median_bond_angstrom": 1.623}}, "largest_force_left_ev_angstrom": 0.022, "structure_from_learned_potential": {"lattice_angstrom": [[11.974, 0.0, 0.0], [0.0, 11.974, 0.0], [0.0, 0.0, 11.974]], "sites_fractional": [["O", 0.7672, 0.8287, 0.2223], ["Hf", 0.0031, 0.0476, 0.0357], ["O", 0.386, 0.9831, 0.0887], ["O", 0.1368, 0.1952, 0.6027], ["Si", 0.5218, 0.0848, 0.8663], ["O", 0.579, 0.8724, 0.1299], ["O", 0.568, 0.6662, 0.5787], ["O", 0.5954, 0.685, 0.2349], ["Si", 0.2722, 0.7335, 0.2107], ["O", 0.9623, 0.3839, 0.2018], ["O", 0.9874, 0.8734, 0.2558], ["Si", 0.4027, 0.3872, 0.2171], ["O", 0.3059, 0.3309, 0.5512], ["Si", 0.2683, 0.8608, 0.6092], ["O", 0.0457, 0.9993, 0.6582], ["O", 0.3847, 0.7967, 0.5816], ["Si", 0.9697, 0.7951, 0.9042], ["Si", 0.2816, 0.4071, 0.012], ["O", 0.1702, 0.1044, 0.7994], ["Si", 0.4888, 0.5275, 0.9531], ["O", 0.9655, 0.1833, 0.7396], ["O", 0.101, 0.4829, 0.3352], ["O", 0.2799, 0.1587, 0.4249], ["O", 0.547, 0.1939, 0.9438], ["O", 0.2242, 0.6378, 0.5319], ["Si", 0.0212, 0.371, 0.3255], ["O", 0.7235, 0.538, 0.8951], ["O", 0.793, 0.2962, 0.8277], ["Si", 0.8882, 0.7258, 0.5263], ["O", 0.3904, 0.087, 0.8329], ["O", 0.5436, 0.5633, 0.0683], ["Si", 0.8637, 0.8465, 0.312], ["O", 0.1104, 0.5439, 0.7743], ["O", 0.7729, 0.7203, 0.5963], ["O", 0.3749, 0.3229, 0.3296], ["O", 0.1034, 0.2614, 0.3293], ["O", 0.4917, 0.2388, 0.4888], ["Si", 0.6939, 0.6105, 0.5802], ["Si", 0.1756, 0.1427, 0.3392], ["O", 0.7724, 0.4687, 0.2714], ["O", 0.1979, 0.3458, 0.7512], ["Si", 0.2105, 0.7908, 0.8323], ["Si", 0.9421, 0.9136, 0.6685], ["O", 0.1709, 0.6448, 0.1873], ["Hf", 0.6737, 0.0175, 0.6288], ["Si", 0.078, 0.1223, 0.6996], ["O", 0.1855, 0.7954, 0.6983], ["O", 0.3015, 0.731, 0.3429], ["O", 0.9443, 0.1764, 0.9521], ["O", 0.715, 0.7088, 0.0471], ["O", 0.5987, 0.0792, 0.7586], ["Si", 0.4809, 0.2964, 0.9944], ["O", 0.9917, 0.3712, 0.843], ["O", 0.5084, 0.6132, 0.8533], ["Si", 0.4892, 0.9096, 0.0375], ["Si", 0.9203, 0.2562, 0.8452], ["O", 0.539, 0.4022, 0.9183], ["O", 0.9527, 0.6017, 0.2297], ["O", 0.9591, 0.8339, 0.562], ["Si", 0.3656, 0.2619, 0.4502], ["Si", 0.4461, 0.7339, 0.8526], ["O", 0.2597, 0.9132, 0.8658], ["Si", 0.5152, 0.7863, 0.6167], ["Si", 0.9787, 0.0049, 0.3009], ["O", 0.0884, 0.6996, 0.3771], ["O", 0.3143, 0.7053, 0.8405], ["O", 0.2861, 0.4032, 0.1473], ["O", 0.2007, 0.856, 0.4927], ["O", 0.9119, 0.3845, 0.4122], ["O", 0.2953, 0.983, 0.6616], ["O", 0.3485, 0.2964, 0.9664], ["O", 0.0798, 0.0528, 0.3766], ["Si", 0.6663, 0.772, 0.1562], ["Si", 0.4937, 0.613, 0.1839], ["O", 0.7422, 0.547, 0.4689], ["O", 0.9481, 0.9019, 0.985], ["O", 0.958, 0.6153, 0.5557], ["O", 0.8949, 0.6866, 0.9316], ["O", 0.6886, 0.3417, 0.4429], ["Si", 0.0778, 0.6057, 0.2795], ["O", 0.5543, 0.9835, 0.9469], ["Si", 0.618, 0.2683, 0.5351], ["Hf", 0.681, 0.4099, 0.7894], ["O", 0.3565, 0.5117, 0.9706], ["Si", 0.7903, 0.614, 0.9819], ["O", 0.857, 0.7438, 0.3965], ["Si", 0.8792, 0.4924, 0.1904], ["O", 0.4549, 0.798, 0.9698], ["O", 0.1641, 0.0231, 0.0437], ["O", 0.4559, 0.5057, 0.2561], ["O", 0.1036, 0.4112, 0.5672], ["Si", 0.1153, 0.4219, 0.8311], ["O", 0.2382, 0.0851, 0.2308], ["O", 0.9458, 0.8363, 0.7784], ["Si", 0.2796, 0.0245, 0.7913], ["O", 0.2363, 0.8592, 0.1754], ["O", 0.8252, 0.978, 0.6667], ["O", 0.839, 0.5202, 0.0676], ["O", 0.4893, 0.3246, 0.1276], ["Si", 0.2571, 0.9882, 0.1354], ["O", 0.6791, 0.1478, 0.5363], ["O", 0.8611, 0.9749, 0.3676], ["Hf", 0.1005, 0.5666, 0.6109], ["O", 0.161, 0.4185, 0.9588], ["O", 0.9651, 0.0818, 0.1905], ["Si", 0.7802, 0.4333, 0.4034], ["O", 0.5072, 0.8009, 0.7535], ["O", 0.7092, 0.5236, 0.679], ["O", 0.3863, 0.6904, 0.1536], ["Si", 0.1883, 0.3195, 0.617], ["O", 0.5862, 0.8908, 0.5715], ["O", 0.103, 0.7612, 0.9064], ["Si", 0.2059, 0.7319, 0.4374], ["O", 0.6128, 0.3238, 0.6582]]}, "structure_after_r2scan": {"lattice_angstrom": [[11.783, 0.188, 0.242], [0.188, 11.827, -0.238], [0.242, -0.238, 12.254]], "sites_fractional": [["O", 0.7562, 0.8375, 0.2348], ["Hf", 0.9951, 0.0545, 0.0345], ["O", 0.3827, 0.9745, 0.0716], ["O", 0.1443, 0.1873, 0.6121], ["Si", 0.521, 0.0771, 0.8694], ["O", 0.5776, 0.8737, 0.1223], ["O", 0.5719, 0.6584, 0.5755], ["O", 0.5901, 0.6909, 0.2361], ["Si", 0.2674, 0.7401, 0.2108], ["O", 0.9737, 0.3844, 0.1953], ["O", 0.9821, 0.8723, 0.2509], ["Si", 0.3915, 0.3938, 0.2185], ["O", 0.3053, 0.328, 0.5527], ["Si", 0.2676, 0.8559, 0.6126], ["O", 0.0479, 0.9943, 0.6708], ["O", 0.387, 0.7894, 0.581], ["Si", 0.968, 0.7945, 0.9026], ["Si", 0.2765, 0.4159, 0.0175], ["O", 0.1665, 0.1036, 0.8087], ["Si", 0.4936, 0.5226, 0.9599], ["O", 0.966, 0.1894, 0.7454], ["O", 0.1029, 0.4876, 0.331], ["O", 0.2848, 0.1591, 0.4151], ["O", 0.5419, 0.1793, 0.958], ["O", 0.219, 0.6335, 0.5213], ["Si", 0.0281, 0.3735, 0.3162], ["O", 0.7285, 0.5381, 0.8986], ["O", 0.7876, 0.3037, 0.8277], ["Si", 0.8905, 0.729, 0.5228], ["O", 0.3885, 0.0827, 0.8387], ["O", 0.5511, 0.5647, 0.0685], ["Si", 0.8585, 0.8532, 0.3154], ["O", 0.1029, 0.5492, 0.7731], ["O", 0.7743, 0.7227, 0.5966], ["O", 0.3677, 0.3339, 0.3311], ["O", 0.112, 0.2632, 0.3211], ["O", 0.4957, 0.2457, 0.477], ["Si", 0.7023, 0.6083, 0.5809], ["Si", 0.1827, 0.1426, 0.3305], ["O", 0.7749, 0.4639, 0.2693], ["O", 0.1967, 0.3477, 0.7538], ["Si", 0.2132, 0.7837, 0.8304], ["Si", 0.9428, 0.9101, 0.676], ["O", 0.1695, 0.6483, 0.1878], ["Hf", 0.6738, 0.0186, 0.6305], ["Si", 0.0804, 0.1202, 0.7079], ["O", 0.1879, 0.7868, 0.7004], ["O", 0.2959, 0.7385, 0.3393], ["O", 0.9354, 0.1848, 0.9552], ["O", 0.7243, 0.7082, 0.0579], ["O", 0.5982, 0.0854, 0.7609], ["Si", 0.4777, 0.2927, 0.9998], ["O", 0.9891, 0.3785, 0.8552], ["O", 0.5131, 0.5913, 0.8501], ["Si", 0.4927, 0.8982, 0.0261], ["Si", 0.9165, 0.2644, 0.8515], ["O", 0.5424, 0.3925, 0.9253], ["O", 0.9494, 0.6037, 0.2318], ["O", 0.9626, 0.8335, 0.5653], ["Si", 0.3663, 0.2656, 0.4441], ["Si", 0.4508, 0.7172, 0.8476], ["O", 0.2628, 0.9065, 0.8644], ["Si", 0.517, 0.781, 0.6173], ["Si", 0.9774, 0.0075, 0.2958], ["O", 0.0826, 0.7078, 0.3767], ["O", 0.3173, 0.6928, 0.8367], ["O", 0.2746, 0.4088, 0.1504], ["O", 0.1983, 0.8557, 0.5022], ["O", 0.9171, 0.3806, 0.4029], ["O", 0.295, 0.9784, 0.6682], ["O", 0.3451, 0.3003, 0.9698], ["O", 0.0849, 0.0524, 0.3619], ["Si", 0.6648, 0.7762, 0.1619], ["Si", 0.4919, 0.6179, 0.1822], ["O", 0.7492, 0.544, 0.468], ["O", 0.9422, 0.9082, 0.9801], ["O", 0.9615, 0.614, 0.5447], ["O", 0.8994, 0.6836, 0.9319], ["O", 0.6953, 0.3365, 0.4391], ["Si", 0.0751, 0.6106, 0.2795], ["O", 0.5572, 0.966, 0.9319], ["Si", 0.6191, 0.2708, 0.5308], ["Hf", 0.6782, 0.419, 0.7852], ["O", 0.3595, 0.5176, 0.9865], ["Si", 0.7973, 0.6102, 0.9852], ["O", 0.8536, 0.7544, 0.4004], ["Si", 0.8827, 0.4914, 0.1877], ["O", 0.4639, 0.7798, 0.9644], ["O", 0.1581, 0.0246, 0.0429], ["O", 0.4457, 0.5144, 0.2511], ["O", 0.0999, 0.4074, 0.5752], ["Si", 0.1122, 0.4309, 0.8346], ["O", 0.2482, 0.0906, 0.2193], ["O", 0.9454, 0.8282, 0.7783], ["Si", 0.279, 0.0204, 0.797], ["O", 0.2288, 0.8652, 0.1754], ["O", 0.8237, 0.9786, 0.677], ["O", 0.8469, 0.5163, 0.067], ["O", 0.482, 0.325, 0.1298], ["Si", 0.2547, 0.9881, 0.1263], ["O", 0.6771, 0.1452, 0.5374], ["O", 0.8604, 0.9846, 0.3706], ["Hf", 0.0988, 0.5676, 0.6118], ["O", 0.1611, 0.4369, 0.9575], ["O", 0.9579, 0.0829, 0.19], ["Si", 0.7838, 0.4285, 0.3973], ["O", 0.5085, 0.7856, 0.7515], ["O", 0.7239, 0.5275, 0.6793], ["O", 0.3863, 0.6995, 0.1507], ["Si", 0.1875, 0.3159, 0.623], ["O", 0.5858, 0.8892, 0.5805], ["O", 0.1037, 0.7606, 0.9059], ["Si", 0.2006, 0.7332, 0.4368], ["O", 0.6118, 0.3339, 0.6514]]}, "run_times": ["r²SCAN and HSE06 on the channel's crystal in our DFT code (8 atoms): 8 s on 16 vCPUs (Intel Xeon).", "melt, quench and vibrations of the glass with PET-MAD, 6 runs (114 atoms): 2,569 to 2,647 s each on 4 vCPUs (AMD EPYC).", "r²SCAN relaxation of the glass in our DFT code, 6 runs (114 atoms): 123 to 323 s each on 16 vCPUs (AMD EPYC, Intel Xeon).", "levels of the glass in our DFT code, once with HSE06 and twice with dielectric-dependent PBE0, 6 runs (114 atoms): 223 to 369 s each on 16 vCPUs (AMD EPYC, Intel Xeon).", "melt and quench of the insulator on the channel with PET-MAD, 10 runs (288 atoms): 881 to 2,048 s each on 16 vCPUs (AMD EPYC, Intel Xeon).", "r²SCAN relaxation of the stack in our DFT code, 10 runs (384 atoms): 214 to 573 s each on 16 vCPUs (AMD EPYC, Intel Xeon)."]}